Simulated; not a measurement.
{"formula": "Sr2PdCu4Ga3", "space_group": "P-4m2", "property": "Bader charges", "method": {"name": "r²SCAN, with Bader's analysis of the density", "program": "our DFT code", "known_error": "In our tests on over 100 crystals, our DFT code's and VASP's mean charges of an element differed by 0.01 e in the median, and by about 0.3 e at most, in perchlorates, where our DFT code's match a calculation with all the electrons."}, "notes": ["Sites are numbered by element in the order of the structure's list, and are given only where an element's atoms differ by 0.05 e or more.", "A Bader charge is not an oxidation state: in a salt it's usually smaller, and in an alloy it also counts how the atoms share the space.", "Our own script averages the atoms' charges, and gives any maximum of the density on a bond between two like atoms of a non-metal or metalloid to those atoms.", "Electrons between the atoms, as in an electride, count as an atom's unless the density has a maximum there."], "values": {"mean_charges_e": {"Sr": 1.38, "Pd": -0.67, "Cu": -0.39, "Ga": -0.17}, "charges_of_unlike_sites_e": {"Ga1": -0.06, "Ga2": -0.23}, "mean_basin_volumes_Å3": {"Sr": 18.2, "Pd": 21.9, "Cu": 17.5, "Ga": 19.4}}, "structure": {"cell": {"a": 4.275, "c": 10.206}, "sites": [["Sr", "2g", 0, 0.5, 0.2484], ["Pd", "1a", 0, 0, 0], ["Cu", "1c", 0.5, 0.5, 0.5], ["Cu", "1d", 0, 0, 0.5], ["Cu", "2g", 0, 0.5, 0.8636], ["Ga", "1b", 0.5, 0.5, 0], ["Ga", "2g", 0, 0.5, 0.6177]], "relaxed_in": "r²SCAN", "starting_structure": "a calculated one from the Alexandria database"}, "ground_state": {"method": "r²SCAN", "program": "our DFT code", "energy_above_hull_meV_per_atom": 93, "magnetic_order": "none"}, "run_times": {"this_property": ["Our DFT code, r²SCAN single point with Bader charges (10 atoms, 486 k-points): 2.2 min on 4 vCPUs (Intel Xeon)."]}}